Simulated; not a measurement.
{"formula": "BaLa2S4", "space_group": "I-42d", "property": "lattice thermal conductivity", "of": {"temperature_K": 300}, "method": {"name": "the phonons' Boltzmann equation with three-phonon, four-phonon and isotope scattering, and wave-like tunnelling between branches, on forces from r²SCAN+rVV10", "program": "The DFT code, phono3py 4.13 and FourPhonon 1.3, with our own scripts for the force constants", "known_error": "In our test of r²SCAN near 300 K on 44 crystals that are bonded in three dimensions, it lay typically 13% above single crystals' measured values and 50% above polycrystals', and one in ten was off by a factor of 2."}, "notes": ["The crystal is taken as perfectly ordered, and any mixing of its elements on one kind of site, as in a solid solution, would usually lower the conductivity, and greatly if their masses differ widely.", "The conductivity is a mean over directions, for the perfect lattice as it is at 0 K, whether or not that survives to this temperature.", "The force constants were fitted to the forces in 100 randomly displaced supercells, with Born charges found by perturbation theory with r²SCAN.", "The strongest bonds set the cubic forces' share, which says little of a loosely held atom.", "The carriers' medians are weighted by the heat that each mode carries, and that of the free path needn't be the product of the other two. These medians follow whichever modes still carry the heat, so more scattering can raise them.", "Branches are counted from the lowest at each wavevector.", "The phonons' mesh has 686 wavevectors, and a listed mode's share of the heat is that of all its equivalent wavevectors together. The modes nearest Γ also stand for the longer waves that the mesh misses, so their shares, and those of the lowest frequencies, depend on the mesh.", "Tunnelling between branches is in the conductivity, and is left out of the shares of the heat and of the medians.", "Wavevectors q are in the reciprocal axes of the conventional cell.", "The remaining notes are on the crystal's structure and ground state.", "The gap in r²SCAN+rVV10 is typically 20 to 30% too narrow, by our tests."], "structure": {"cell": {"a": 8.939, "c": 8.878}, "sites": [["Ba", "4a", 0, 0, 0], ["La", "8d", 0.3734, 0.25, 0.125], ["S", "16e", 0.0774, 0.1692, 0.3119]], "relaxed_in": "r²SCAN+rVV10", "starting_structure": "a calculated one from the Materials Project"}, "values": {"conductivity_W_per_m_K": 1.9, "conductivity_by_axis_W_per_m_K": {"a": 1.9, "b": 1.9, "c": 2.0}, "isotopically_pure_conductivity_W_per_m_K": 1.9, "conductivity_in_100_nm_grains_W_per_m_K": 1.4, "frequency_below_which_heat_is_carried_in_100_nm_grains_cm-1": {"50%": 50, "90%": 116}, "percent_of_heat_by_the_lowest_three_branches_in_100_nm_grains": 72, "lattice_thermal_diffusivity_mm2_per_s": 1.2, "isochoric_heat_capacity_MJ_per_m3_K": 1.54, "heat_carriers": {"median_free_path_nm": 30, "median_speed_km_per_s": 2.3, "median_lifetime_ps": 11, "percent_of_heat_capacity_that_carries_half_the_heat": 0.76}, "frequency_below_which_heat_is_carried_cm-1": {"50%": 41, "90%": 108}, "percent_of_heat_by_frequency_cm-1": {"0 to 20": 13, "20 to 40": 36, "40 to 60": 27, "60 to 80": 5, "80 to 100": 6, "100 to 120": 6, "120 to 140": 2, "over 140": 4}, "percent_of_heat_by_branch": {"1": 29, "2": 25, "3": 25, "4": 1, "5": 1, "6": 1, "7 to 42": 18}, "modes_that_carry_the_most_heat": [{"branch": 3, "at": "q = (1/7, 0, 1/7)", "equivalent_wavevectors": 8, "frequency_cm-1": 35, "speed_km_per_s": 4.5, "lifetime_ps": 18, "percent_of_heat": 4.4}, {"branch": 3, "at": "q = (1/7, 0, 0)", "equivalent_wavevectors": 4, "frequency_cm-1": 26, "speed_km_per_s": 4.8, "lifetime_ps": 25, "percent_of_heat": 4.3}, {"branch": 2, "at": "q = (1/7, 0, 0)", "equivalent_wavevectors": 4, "frequency_cm-1": 13, "speed_km_per_s": 2.4, "lifetime_ps": 75, "percent_of_heat": 3.2}, {"branch": 3, "at": "q = (1/7, 1/7, 1/7)", "equivalent_wavevectors": 8, "frequency_cm-1": 42, "speed_km_per_s": 4.3, "lifetime_ps": 14, "percent_of_heat": 2.9}, {"branch": 1, "at": "q = (1/7, 0, 1/7)", "equivalent_wavevectors": 8, "frequency_cm-1": 18, "speed_km_per_s": 2.3, "lifetime_ps": 42, "percent_of_heat": 2.8}, {"branch": 1, "at": "q = (1/7, 0, 0)", "equivalent_wavevectors": 4, "frequency_cm-1": 12, "speed_km_per_s": 2.2, "lifetime_ps": 75, "percent_of_heat": 2.7}, {"branch": 3, "at": "q = (1/7, 1/7, 0)", "equivalent_wavevectors": 4, "frequency_cm-1": 35, "speed_km_per_s": 4.5, "lifetime_ps": 21, "percent_of_heat": 2.6}, {"branch": 3, "at": "q = (0, 0, 1/7)", "equivalent_wavevectors": 2, "frequency_cm-1": 27, "speed_km_per_s": 4.9, "lifetime_ps": 27, "percent_of_heat": 2.4}], "heat_capacity_weighted_anharmonic_linewidth_percent_of_frequency": 2.3, "cubic_forces_at_classical_thermal_displacements_percent_of_harmonic": 15, "four_phonon_percent_of_heat_carrying_phonons_scattering": 4, "tunnelling_percent_of_conductivity": 10}, "ground_state": {"method": "r²SCAN+rVV10", "program": "dft", "energy_above_hull_meV_per_atom": 0, "magnetic_order": "none"}, "notes_on_the_results": {"notes": ["The conductivity would be 4% higher without four-phonon scattering, and unchanged in the relaxation-time approximation.", "Our own correction for the longest sound waves, which phono3py's mesh samples poorly, gives 12% of the conductivity.", "The grains' walls are taken to scatter every phonon. The conductivity in grains includes 0.19 W/(m K) of tunnelling, which was calculated again with the walls' scattering added to the modes' widths.", "Tunnelling isn't calculated again for the mean values without four-phonon scattering and with one isotope of each element, but is held at 0.19 W/(m K).", "By the fitted force constants, the lowest optical mode at Γ is 77 cm⁻¹, moving the atoms mostly perpendicular to c, with 100% of its kinetic energy on La; and the lowest mode of the waves that double the cell, at q = (1/2, 0, 1/2), is 56 cm⁻¹, moving the atoms mostly perpendicular to c, with 70% of its kinetic energy on La, 17% on S and 14% on Ba. A mode can be low because its atoms are heavy, so these shares needn't show which atom is held most loosely.", "A separate calculation of its harmonic spectrum, by frozen waves, found no imaginary mode at its own wavevectors."]}, "run_times": {"this_property": ["Drawing of randomly displaced supercells: 1 s on 4 vCPUs (AMD EPYC).", "r²SCAN+rVV10 single point, 104 runs: from 7 s (42 atoms, 2×2×2 k-mesh) to 78 s (70 atoms, 12 k-points) on 16 vCPUs, summing to 33 min.", "r²SCAN DFPT permittivity and Born charges with their ground state (14 atoms, 45 k-points, further k-points of its own for the field's response): 20 s on 16 vCPUs (Intel Xeon).", "phono3py and FourPhonon, phonon Boltzmann transport with three-phonon scattering and randomly sampled four-phonon processes, after a fit of force constants to given forces (14 atoms, 686 three-phonon q-points): 4.5 min on 16 vCPUs (AMD EPYC).", "Together these used 10 vCPU-hours."]}}